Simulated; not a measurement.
{"formula": "CaRu2Al9", "space_group": "P6/mmm", "property": "Mössbauer parameters", "of": {"nucleus": "99Ru"}, "method": {"name": "r²SCAN", "program": "dft", "known_error": "In our tests its isomer shifts missed 11 measured ones by 0.06 mm/s on average, of a range of 1.9."}, "notes": ["The parameters are for atoms at rest. Velocities are for the γ ray of 89.4 keV. The coupling is eQVzz, for the excited level's tabulated quadrupole moment Q of +231 mb (Stone, IAEA, INDC(NDS)-0833, 2021).", "The isomer shift is against Ru metal, from the density at the nucleus by a straight line that is fitted to the measured shifts of 11 sites. Four of those are complex ions, which we calculated in salts of our own choice. We haven't compared this nucleus's calculated couplings with measured ones."], "values": {"sites": {"Ru": {"isomer_shift_mm_per_s": -0.34, "quadrupole_coupling_mm_per_s": 0.56, "Vzz_1e21_V_per_m2": 7.19, "asymmetry": 0, "Vzz_axis": "along c"}}}, "structure": {"cell": {"a": 8.528, "c": 3.245}, "sites": [["Ca", "1a", 0, 0, 0], ["Ru", "2c", "1/3", "2/3", 0], ["Al", "3f", 0.5, 0, 0], ["Al", "6m", 0.1948, 0.3896, 0.5]], "relaxed_in": "r²SCAN", "starting_structure": "a calculated one from the Alexandria database"}, "ground_state": {"method": "r²SCAN", "program": "dft", "energy_above_hull_meV_per_atom": 90, "magnetic_order": "none"}, "notes_on_the_results": {"notes": ["By Löwdin's projections, Ru's d orbitals hold 7.71 electrons, and dxy + dx²−y² − (dxz + dyz)/2 − dz² is +0.01, with z along the axis of Vzz. These counts move charge from anions to cations, so they compare only between sites with like neighbours, and to about 0.03 electron. A positive imbalance makes Vzz more positive, but uneven p orbitals, which aren't counted, often outweigh it."]}, "run_times": {"this_property": ["r²SCAN single point with electric field gradients (12 atoms, 1,280 k-points): 7 s on 16 vCPUs (AMD EPYC).", "r²SCAN single point with electric field gradients (12 atoms, 540 k-points): 15 s on 4 vCPUs (Intel Xeon).", "r²SCAN single point (12 atoms, 540 k-points): 22 s on 4 vCPUs (Intel Xeon).", "Together these used 4.3 vCPU-minutes."]}}